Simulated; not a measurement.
{"formula": "La5GdN6", "space_group": "P1", "property": "Mössbauer parameters", "of": {"nucleus": "155Gd"}, "method": {"name": "r²SCAN", "program": "dft", "known_error": "In our tests its isomer shifts missed 17 measured ones by 0.02 mm/s on average, of a range of 0.7."}, "notes": ["The parameters are for atoms at rest. Velocities are for the γ ray of 86.5 keV. The coupling is eQVzz, for the ground level's tabulated quadrupole moment Q of +1270 mb (Stone, IAEA, INDC(NDS)-0833, 2021).", "The isomer shift is against a source in SmPd₃, from the density at the nucleus by a straight line that is fitted to the measured shifts of 17 sites. Thirteen of those sites are in closely related silicides, and none is in an oxide. In our tests on three metals, Vzz was 0.4 to 1.6 times the measured one.", "Spin–orbit coupling is left out, which can move the gradients at and beside Gd. In our tests it moved some heavy elements' by next to nothing, and Bi's in Bi₂Se₃ by over half.", "The gradients are those of the magnetic state, whose order, uneven filling of the orbitals or slight distortion can give a site a gradient or an asymmetry that the structure's symmetry forbids.", "The remaining notes are on the crystal's structure and ground state.", "r²SCAN can choose the wrong magnetic order, or give one to a crystal that really has none."], "caution": "The crystal's structure or ground state is in some doubt; see the notes after the results.", "structure": {"cell": {"a": 6.463, "b": 6.374, "c": 6.378, "alpha": 72.17, "beta": 60.88, "gamma": 80.92}, "sites": [["La", "1a", 0, 0, 0], ["La", "1a", 0.0056, 0.4977, 0.4978], ["La", "1a", 0.3397, 0.4984, 0.8306], ["La", "1a", 0.3454, 0.0006, 0.3262], ["La", "1a", 0.6724, -0.0046, 0.6664], ["Gd", "1a", 0.6726, 0.4992, 0.1648], ["N", "1a", 0.3357, 0.2135, 0.6163], ["N", "1a", 0.3509, 0.7068, 0.118], ["N", "1a", 0.6671, 0.2253, 0.9511], ["N", "1a", 0.6674, 0.716, 0.4386], ["N", "1a", 0.9817, 0.7056, 0.8036], ["N", "1a", 0.9967, 0.2155, 0.2842]], "relaxed_in": "r²SCAN", "starting_structure": "a guess, made by putting other elements into another crystal's structure, and relaxing or resizing it with learned potentials"}, "values": {"sites": {"Gd": {"isomer_shift_mm_per_s": 0.45, "quadrupole_coupling_mm_per_s": 2.38, "Vzz_1e21_V_per_m2": 5.41, "asymmetry": 0.63, "Vzz_axis": "at 36° to its shortest bond (to N)"}}}, "ground_state": {"method": "r²SCAN", "program": "dft", "energy_above_hull_meV_per_atom": 16, "magnetic_order": "ferromagnetic", "kind_of_order_is_decided_in_this_method": false}, "notes_on_the_results": {"notes": ["No hyperfine field is given, since in our tests at Eu and Gd its contact part was 3 to 8 times the whole measured field.", "The remaining notes are on the crystal's structure and ground state.", "The crystal's structure is within 0.1 Å of space group Cm.", "The magnetic order is undecided, since the lowest states are too close to rank with confidence.", "At its size, the gap in r²SCAN is typically 20 to 40% too narrow, by our tests, and can be under half the real one."]}, "run_times": {"this_property": ["r²SCAN single point with electric field gradients (12 atoms, 210 k-points, spin-polarised): 83 s on 16 vCPUs (Intel Xeon)."]}}